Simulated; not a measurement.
{"formula": "LaAuO", "space_group": "P4/nmm", "property": "point defect", "of": {"defect": "N on O's site"}, "method": {"name": "HSE06 supercell at one k-point, with the atoms held where r²SCAN left them after a search in PBEsol, and corrected for its size", "program": "VASP 6.6.1, with our DFT code for the band gap and the permittivities, and pydefect 0.10.1 for the correction"}, "notes": ["Charges from +1 to −1 were calculated, in a supercell of 48 atoms whose images lie 11.1 Å apart. There, at one mean-value k-point, away from Γ, VASP relaxed nine defect structures with PBEsol, and then, with r²SCAN, the best at each charge that the defect held. A relaxation stops, often at its first step in the second functional, once it is predicted to gain under 4 meV more in the first or 8 meV in the second, and that gain is counted. One that runs out of steps may have up to 50 meV left. The size correction (after Kumagai and Oba) uses a static permittivity of 19 to 27 by axis.", "Only the nearest neighbours are listed, so longer bonds may be left out."], "caution": "Some of these results are doubtful; see the notes after them.", "structure": {"origin_choice": 2, "cell": {"a": 4.05, "c": 7.562}, "sites": [["La", "2c", 0.25, 0.25, 0.1633], ["Au", "2c", 0.25, 0.25, 0.587], ["O", "2a", 0.75, 0.25, 0]], "relaxed_in": "r²SCAN", "starting_structure": "a calculated one, made by putting other elements into a structure from the Materials Project or the Crystallography Open Database and relaxing it with the learned potential PET-OMat"}, "values": {"host_band_gap_eV": 0.38, "stable_charges": [0, -1], "further_charges_may_be_stable": true, "transition_levels": [{"charges": "0/-1", "above_valence_band_eV": null, "below_conduction_band_eV": null}]}, "ground_state": {"method": "r²SCAN", "program": "our DFT code", "energy_above_hull_meV_per_atom": 0, "magnetic_order": "none"}, "notes_on_the_results": {"notes": ["The perfect crystal gains by a distortion that a defect or a carrier set off in another calculation, so it is probably unstable at 0 K, and these numbers are for the undistorted form.", "VASP then ran HSE06 on two of the defect's structures and on the perfect cell, with the atoms held. Those are the states that were stable in r²SCAN or might become so, and the hybrid hasn't tested any other charge. The valence-band top is the perfect cell's highest level, moved by r²SCAN's step from its k-point to the true top, and the gap of 0.4 eV is HSE06's by our DFT code. These values leave out spin–orbit coupling, which narrows the ground state's gap by 0.04 eV.", "As the Fermi level rises through the gap, the defect's charge goes from 0 to −1. (0/−1) isn't settled: at a charge of 0, not every starting structure settled in the search for a distortion that traps its hole. It isn't known whether the defect can turn positive.", "Counting from the valence-band top, the study from r²SCAN's energies, in the same gap, has (0/−1) not settled.", "At a charge of −1, it has 4 La at 2.33 Å and 4 O at 2.90 Å, where O had 4 La at 2.37 Å and 4 O at 2.86 Å.", "In HSE06 some of the charge is in a band at a charge of 0, so that state is left out.", "Much of the conduction-band bottom lies on La, whose 4f levels r²SCAN misplaces, so the defect's levels are less sure than usual.", "These further numbers aren't settled. A state at a charge of 0 isn't counted, since some of the charge is in a band. If it is counted, then by HSE06's own states, at 0 and −1, (0/−1) lies 0.06 eV below the conduction-band bottom. The energy of so spread a hole depends on the cell. At its one k-point, the perfect crystal's highest filled level lies 0.10 eV below the valence-band top, and the hole gains up to 0.13 eV by exchange with itself.", "The remaining notes are on the crystal's structure and ground state.", "In r²SCAN, a gap as narrow as this crystal's is often half the real one, or less."], "on_the_method": {"known_error": "Only two deep acceptors' levels were checked, which were 0.06 and 0.13 eV deeper than measured."}}, "run_times": {"this_property": ["Our DFT code, r²SCAN single point (6 atoms, 64 k-points): 5 s on 4 vCPUs (Intel Xeon 6975P-C).", "Our DFT code, HSE06 single point with band energies (6 atoms, 128 k-points, bands at 3 k-points): 47 s on 16 vCPUs (AMD EPYC).", "Our DFT code, r²SCAN single point with band energies (6 atoms, 144 k-points, bands at 4 k-points): 7 s on 4 vCPUs (AMD EPYC).", "Our DFT code, r²SCAN DFPT Γ-point phonons, permittivity and Born charges with their ground state (6 atoms, 192 k-points, 1,183-point k-mesh for the density and further k-points of its own for the field's response): 78 s on 4 vCPUs (Intel Xeon 6975P-C).", "pydefect, finite-size charge corrections, 9 runs: 2 to 3 s each on 4 vCPUs, summing to 19 s.", "Its runs, timed or not, include those on the perfect crystal, and the semilocal search for the defect's structures."]}}